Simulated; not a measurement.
{"formula": "Li4UO5", "space_group": "I4/m", "property": "relaxed structure and formation energy", "method": {"name": "r²SCAN", "program": "dft", "known_error": "On compounds of Pa to Cm in our tests, with or without rVV10, it missed over 50 measured formation enthalpies by 0.07 to 0.08 eV per atom and 147 volumes by 2.2% on average."}, "notes": ["A learned potential took the relaxation's first steps, and DFT finished it. No distortion of lower symmetry was looked for, except any that an order of spins or orbitals brings, so the crystal may be unstable against one.", "The values with spin–orbit coupling rest on a further run, with no atom moved. All the others leave it out. With Pa to Cm we haven't tested the coupling's effect on the formation energy against measurement, and it can differ much between functionals and between programs.", "The hull is built from a list of measured and predicted phases of these elements, in the same method. Most of those were relaxed by a learned potential and then loosely by DFT, which in a few left the potential's cell as it was.", "In our tests the cohesive energies of Th to Cm missed by up to 1 eV per atom.", "A label such as O1 counts that element's sites, in the structure's order.", "The formation energy is relative to bcc Li, α-U and O₂ molecules.", "Uranium has no stable isotope, so this crystal is radioactive.", "Where empty 5f levels set the gap, that in r²SCAN can be far narrower than a hybrid functional's, and we haven't tested it against measurement.", "With spin–orbit coupling a gap in r²SCAN is usually too narrow, so it needn't be nearer the real one than the gap without."], "caution": "Some of these results are doubtful; see the notes after them.", "structure": {"cell": {"a": 6.689, "c": 4.44}, "sites": [["Li", "8h", 0.1854, 0.4191, 0], ["U", "2a", 0, 0, 0], ["O", "2b", 0, 0, 0.5], ["O", "8h", 0.0868, 0.7112, 0]], "relaxed_in": "r²SCAN", "before_relaxation": {"source": "a calculated one from the Materials Project", "space_group": "I4/m", "cell": {"a": 6.671, "c": 4.425}, "sites": [["Li", "8h", 0.1856, 0.4184, 0], ["U", "2a", 0, 0, 0], ["O", "2b", 0, 0, 0.5], ["O", "8h", 0.0884, 0.7107, 0]]}}, "values": {"formation_energy_eV_per_atom": -2.711, "energy_above_hull_meV_per_atom": 0, "cohesive_energy_eV_per_atom": 5.31, "band_gap_eV": 2.36, "gap_is_direct": false, "least_direct_gap_eV": 2.39, "density_g_per_cm3": 5.78, "volume_Å3_per_atom": 9.93, "magnetic_order": "none", "formation_energy_with_spin_orbit_eV_per_atom": -2.736, "band_gap_with_spin_orbit_eV": 1.94, "least_direct_gap_with_spin_orbit_eV": 2.01, "dimensions_of_bonding": 3, "is_polar": false, "nearest_neighbours_Å": {"Li–O": 2.02, "U–O": 2.02}, "neighbours": {"Li": "6 O at 2.02 to 2.33 Å [LiO₆ octahedron, uneven bonds, angles 82 to 97°]", "U": "6 O (4 at 2.02 and 2 at 2.22 Å) [UO₆ octahedron, uneven bonds]", "O1": "4 Li at 2.17 Å and 2 U at 2.22 Å", "O2": "1 U at 2.02 Å and 5 Li at 2.02 to 2.33 Å"}, "shortest_distances_of_other_pairs_Å": {"Li–Li": 2.71, "Li–U": 3.07}, "lowest_mixture_of_other_formulas": [{"formula": "Li6UO6", "space_group": "R-3m", "share_of_atoms": 0.65, "formation_energy_eV_per_atom": -2.568, "structure_is_from": "the Materials Project"}, {"formula": "Li2UO4", "space_group": "Pnma", "share_of_atoms": 0.35, "formation_energy_eV_per_atom": -2.919, "structure_is_from": "the Materials Project"}], "energy_above_that_mixture_meV_per_atom": -21}, "measured": ["Measured: formation enthalpy -2639.4 kJ/mol (298.15 K, solution calorimetry).", "Measured: formation enthalpy -2639.4 kJ/mol, or -2.7356 eV/atom (298.15 K, solution calorimetry)."], "notes_on_the_results": {"notes": ["Through its 6 O, Li shares edges with 9 Li and 3 U, and corners with 5 Li (Li–O–Li 171 to 180°) and 1 U. Through its 6 O, U shares edges with 12 Li, and corners with 4 Li and 2 U (U–O–U 180°).", "Learned potentials relaxed some other structures of this formula and put them higher, and DFT didn't calculate them, so one may still be lower. The nearest is in space group P-1, and is estimated to lie about 35 meV per atom higher.", "The relaxed crystal is itself among the listed phases, one from the Materials Project, and the Materials Project or the COD lists a sample in its space group.", "No moments survive from a start with parallel spins.", "The band gap is indirect, from the zone-boundary point k = (0.5, 0.5, 0) to the zone-boundary point k = (0.5, 0, 0.5). The least direct gap lies at the zone-boundary point k = (1, 0, 0). Here k is in the reciprocal axes of the conventional cell."]}, "run_times": {"relaxation_and_ground_state": ["r²SCAN single point, 3 runs (10 atoms): from 4 s (81 k-points) to 14 s (96 k-points, spin-polarised) on 4 vCPUs (AMD EPYC), summing to 23 s.", "r²SCAN relaxation (10 atoms, 96 k-points, 7 steps): 22 s on 4 vCPUs (AMD EPYC).", "r²SCAN single point with band energies, 2 runs (10 atoms, 96 k-points): 5 s (bands at 91 k-points) and 7 s (bands at 78 k-points) on 4 vCPUs (AMD EPYC).", "r²SCAN+SOC single point with band energies (10 atoms, 81 k-points, bands at 9 k-points): 15 s on 4 vCPUs (AMD EPYC).", "r²SCAN+SOC single point with band energies (10 atoms, 81 k-points, with a search for the band edges over many further k-points): 27 s on 16 vCPUs (AMD EPYC).", "Together these used 12 vCPU-minutes."]}}